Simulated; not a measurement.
{"formula": "Zr3Se", "space_group": "I-4", "property": "orbital make-up of the electronic states", "method": {"name": "r²SCAN, with Löwdin's projections of the states", "program": "our DFT code", "known_error": "In our tests on 61 crystals, our DFT code and VASP agreed within 0.05 eV on a centre and 1 point on a share nine times in ten, but another choice of orbitals often changes a share by 10 to 60% of itself, and typically moves a centre by 0.1 eV, or by 0.3 for an early metal's d and 0.7 for a metal's p."}, "notes": ["Our DFT code projects the states on free atoms' orbitals, made orthogonal by Löwdin's method, and our own script averages over energy, so counts and shares are approximate.", "A shell's centre is the mean energy of the middle 80% of its filled states, over all its element's atoms, and its marks are the means around their 10% and 90% points. Its count includes its share of the bonds, so a formally empty shell has one too.", "Energies are from the Fermi level, and states are counted down to −17 eV. A shell may have gaps between its marks, so its centre is a mean and needn't be a level. Weight in a distant band can pull a mark far out, and the centre too.", "Densities of states are of both spins, and are converged to about 5%, except beside narrow peaks and in dips. Those at the Fermi level are averaged over about 0.1 eV, so beside a steep edge they take in its tail.", "The rest of the states lies in shells that aren't named, such as most elements' outer s, or in no orbital, as between the atoms. Most metals' empty p shells aren't projected on, so their neighbours' counts and shares take in part of that weight.", "These states are calculated without spin–orbit coupling, which would split Se 4p."], "caution": "The crystal's structure or ground state is in some doubt; see the notes after the results.", "values": {"filled_shells": {"Zr 4d": {"electrons_per_atom": 3.2, "centre_eV": -1.7, "lower_mark_eV": -5.4, "upper_mark_eV": -0.4}, "Se 4p": {"electrons_per_atom": 4.3, "centre_eV": -5.76, "lower_mark_eV": -6.6, "upper_mark_eV": -4.2}}, "states_at_the_fermi_level_per_eV_per_atom": 0.72, "mean_states_per_eV_per_atom_in_ranges_from_the_fermi_level": {"−1.5 to 0 eV": 0.97, "−0.3 to 0 eV": 0.69, "0 to 0.3 eV": 0.78, "0 to 1.5 eV": 0.8}, "shares_at_the_fermi_level_percent": {"Zr 4d": 85, "Se 4p": 3, "the rest": 13}, "states_at_the_fermi_level_per_eV_per_atom_of_its_element": {"Zr 4d": 0.81, "Se 4p": 0.076}}, "structure": {"cell": {"a": 11.101, "c": 5.393}, "sites": [["Zr", "8g", 0.0228, 0.1374, 0.2281], ["Zr", "8g", 0.0844, 0.6041, 0.0242], ["Zr", "8g", 0.1807, 0.7171, 0.5022], ["Se", "8g", 0.0383, 0.2092, 0.7251]], "relaxed_in": "r²SCAN", "starting_structure": "a calculated one from the Alexandria database"}, "ground_state": {"method": "r²SCAN", "program": "our DFT code", "energy_above_hull_meV_per_atom": 16, "magnetic_order": "none"}, "notes_on_the_results": {"notes": ["Within 1.5 eV of the Fermi level the density of states, per eV and atom and averaged over about 0.1 eV, is highest (1.42) at −1.30 eV. It stays above half of that from −2.28 to −0.18 eV, which reaches beyond those 1.5 eV. Within 1.5 eV of the Fermi level it is lowest (0.61) at +0.75 eV.", "The remaining notes are on the crystal's structure and ground state.", "Another structure of this formula, one from Alexandria in space group P4_2/n, lies 11 meV per atom below the crystal."]}, "run_times": {"this_property": ["Our DFT code, r²SCAN single point with density of states (16 atoms, 8×8×8 k-mesh, 14×14×14 k-mesh for the density of states): 3.5 min on 16 vCPUs (AMD EPYC)."]}}